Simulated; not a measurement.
{"formula": "CaI2", "space_group": "P-3m1", "property": "the band gap in LAK, TASK, mTASK or HLE17, semilocal stand-ins for a hybrid", "method": {"name": "a meta-GGA made for gaps, starting from the crystal as relaxed in r²SCAN+rVV10", "program": "VASP 6.6.1", "settings": {"functional": "LAK"}, "run_in": "LAK", "in_general": "Each meta-GGA is self-consistent on the ground state's structure and magnetic order, without spin–orbit coupling. In our tests against measured gaps, mean errors for s–p semiconductors and wide-gap insulators were: TASK +0.1 and −0.5 eV, mTASK +0.4 and +0.5, LAK −0.2 and −2.4, HLE17 −0.3 and −1.7, and r²SCAN −0.6 and −2.5. All were low for oxides with empty d shells, and TASK averaged −0.7 in oxides and fluorides. VASP gives the levels, and our own scripts find the band edges. Any check in GPAW calls Libxc through a wrapper of our own for LAK and HLE17, and makes some of its PAW files afresh."}, "values": {"band_gap_in_LAK_in_eV": 4.0, "excess_of_the_least_direct_gap_over_the_band_gap_in_LAK_in_eV": 0.78}, "structure": {"cell": {"a": 4.468, "c": 6.973}, "sites": [["Ca", "1a", 0, 0, 0], ["I", "2d", "1/3", "2/3", 0.2541]], "relaxed_in": "r²SCAN+rVV10", "starting_structure": "a calculated one from the Materials Project"}, "notes_on_the_results": {"notes": ["Band gap in LAK, by VASP, on the structure that r²SCAN+rVV10 gave: 4.00 eV, indirect, from Γ to M. The least direct gap is 4.78 eV, at a point near k = (0, 0.33, 0.17). Here k is in the reciprocal axes of the conventional cell.", "Band gap in r²SCAN+rVV10 itself, by our DFT code in the ground state: 3.90 eV, indirect, from Γ to M."]}, "run_times": {"this_calculation": ["VASP, LAK ground state and band-edge search (3 atoms, 100 k-points): 75 s on 16 vCPUs (AMD EPYC)."]}}